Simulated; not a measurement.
{"formula": "Au5Sn6", "space_group": "C2/m", "property": "plasma frequency and Fermi velocity", "method": {"name": "r²SCAN", "program": "The DFT code and BoltzTraP2 26.3.1", "known_error": "In our tests on 28 metals, its plasma frequencies missed the measured ones by 13% in the median and were mostly too high, most of all in the magnets Fe and FeSn, at 1.7 and 2.6 times the measured."}, "notes": ["The sums over the Fermi surface are at 300 K, without spin–orbit coupling. The plasma frequency is Drude's, unscreened. All electrons are taken to have one mean free path λ, which isn't calculated. Correlations that make electrons heavier are left out."], "caution": "Some of these results are doubtful; see the notes after them.", "values": {"plasma_frequency_eV": 4.7, "rms_fermi_velocity_1e5_m_per_s": 7.06, "resistivity_times_mean_free_path_1e-16_ohm_m2": 17.2, "lowest_plasma_frequency_eV": 4.35, "highest_plasma_frequency_eV": 5.33, "resistivity_times_mean_free_path_along_best_axis_1e-16_ohm_m2": 14.1, "resistivity_times_mean_free_path_along_worst_axis_1e-16_ohm_m2": 19.4}, "structure": {"cell": {"a": 6.665, "b": 11.567, "c": 7.487, "beta": 107.37}, "sites": [["Au", "2a", 0, 0, 0], ["Au", "4g", 0, 0.3694, 0], ["Au", "4h", 0, 0.185, 0.5], ["Sn", "4i", 0.2006, 0, 0.7237], ["Sn", "8j", 0.2155, 0.1855, 0.2183]], "relaxed_in": "r²SCAN", "starting_structure": "a calculated one from the Alexandria database"}, "ground_state": {"method": "r²SCAN", "program": "dft", "energy_above_hull_meV_per_atom": 76, "magnetic_order": "none"}, "notes_on_the_results": {"notes": ["The plasma frequency is 5.33 eV at 17° from the normal to the bc plane, 4.36 along b and 4.35 at 17° from c, with a root mean square of 4.70. On their own k-mesh, these sums have 0.43 states per eV and atom at the Fermi level.", "The resistivity times λ is 14.1 × 10⁻¹⁶ Ω m² at 14° from the normal to the bc plane, 19.3 at 14° from c and 19.4 along b, with a harmonic mean of 17.2.", "A check of the slopes at some points suggests that the interpolation makes the plasma frequency about 3% too low."]}, "run_times": {"this_property": ["r²SCAN single point with band energies, 27 runs (11 atoms, 180 k-points): from 12 s (bands at 88 k-points) to 78 s (bands at 1,151 k-points) on 16 vCPUs, summing to 20 min.", "BoltzTraP2, band interpolation and Boltzmann transport, 4 runs (11 atoms, 5 bands): from 5 s (88 irreducible k-points) to 14 s (1,692 irreducible k-points) on 4 vCPUs (AMD EPYC), summing to 32 s.", "BoltzTraP2, band interpolation and Boltzmann transport, 2 runs (11 atoms, 5 bands): 52 s (4,677 irreducible k-points) and 13 min (14,960 irreducible k-points) on 32 vCPUs (Intel Xeon).", "Together these used 12 vCPU-hours."]}}